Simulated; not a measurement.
{"material": "Pd(001) on TaSi₂(11−21) (C40 structure)", "family": "metal films on ceramics with which they would react", "design": {"metal": "Pd(001)", "substrate": "TaSi2(11-21)"}, "interface": "Pd(001) on TaSi₂(11−21) (C40 structure)", "metal_structure": "fcc", "model": "A clean film on a clean face, at 0 K. It is strained to a common cell with at least six of its atoms to a layer, and never to a smaller one or a multiple of that, even where the two lattices match, so it usually meets the face at many different sites. The work of adhesion is the work to part them, or twice the metal's surface energy if that is less. The contact angle follows from it by the Young–Dupré equation.", "method": "r²SCAN+rVV10 with PAW at 450 eV, in the DFT code. The learned potential PET-MAD searched for the face's reconstruction and the film's placing, and DFT relaxed the lowest that it found, with the ceramic's lower half held and the film's outer layers rigid. There is no dipole correction. Each material's crystal and surface energy, and an insulator's band edges, were calculated once beforehand, and aren't among this design's timed runs.", "check_against_measurements": {"summary": "This method failed its check. On 45 pairs that would react, changes in the work of adhesion were 1.3 J/m² from those of liquid drops, mostly read at second hand, where 0.45 was allowed and predicting none gives 0.94. Under half of the large changes had the right sign. The drops' works were divided by 0.78, for temperature. A real drop lies on the products of its reaction, while this film lies on the unreacted crystal. The angle was not scored, and the height and any barrier are unchecked.", "properties": {}}, "caution": "Some of these results are doubtful; see the notes after them.", "work_of_adhesion_J_per_m2": 4.2, "work_to_part_J_per_m2": 4.43, "work_to_part_before_sides_relax_J_per_m2": 4.98, "work_to_part_by_PET_MAD_J_per_m2": 3.85, "given_back_as_sides_relax_J_per_m2": {"film": 0.42, "ceramic": 0.13}, "contact_angle_degrees": 0, "metal_surface_energy_J_per_m2": 2.1, "ceramic_surface_energy_mean_of_both_faces_J_per_m2": 2.35, "first_layer_above_highest_ceramic_atom_angstrom": 1.58, "first_layer_to_nearest_ceramic_atom": {"Pd–Si": {"least_angstrom": 2.29, "mean_angstrom": 2.46, "film_atoms": 15, "film_atoms_near_the_least": 12, "near_means_within_angstrom": 0.35}, "Pd–Ta": {"least_angstrom": 2.49, "mean_angstrom": 2.86, "film_atoms": 15, "film_atoms_near_the_least": 8, "near_means_within_angstrom": 0.35}}, "in_the_top_angstrom_of_a_cell_of_the_bare_face": "6 Si and 3 Ta", "area_angstrom2": 115.2, "film_principal_strains": [0.0139, 0.0001], "angle_as_laid_between_film_shortest_in_plane_bond_and_face_shortest_repeat_degrees": 30.6, "k_mesh": [3, 2, 1], "crystals": ["TaSi₂ is indexed in P6422, with a = 4.767 Å, c = 6.556 Å, as DFT relaxed it. It started from the Crystallography Open Database's entry 1532207, which PET-MAD relaxed first."], "structure_relaxed_by_PET_MAD": {"cell_angstrom": [[-4.205, 7.105, 0.0], [-12.006, -7.105, 0.0], [0.0, 0.0, 26.192]], "elements": ["Si", "Si", "Ta", "Ta", "Si", "Si", "Ta", "Ta", "Si", "Si", "Si", "Si", "Si", "Si", "Ta", "Ta", "Si", "Si", "Si", "Si", "Ta", "Ta", "Si", "Si", "Ta", "Ta", "Si", "Si", "Si", "Si", "Si", "Si", "Ta", "Ta", "Si", "Si", "Si", "Si", "Ta", "Ta", "Si", "Si", "Ta", "Ta", "Si", "Si", "Si", "Si", "Si", "Si", "Ta", "Ta", "Si", "Si", "Si", "Si", "Ta", "Ta", "Si", "Si", "Ta", "Ta", "Si", "Si", "Si", "Si", "Si", "Si", "Ta", "Ta", "Si", "Si", "Pd", "Pd", "Pd", "Pd", "Pd", "Pd", "Pd", "Pd", "Pd", "Pd", "Pd", "Pd", "Pd", "Pd", "Pd", "Pd", "Pd", "Pd", "Pd", "Pd", "Pd", "Pd", "Pd", "Pd", "Pd", "Pd", "Pd", "Pd", "Pd", "Pd", "Pd", "Pd", "Pd", "Pd", "Pd", "Pd", "Pd", "Pd", "Pd", "Pd", "Pd", "Pd", "Pd", "Pd", "Pd", "Pd", "Pd", "Pd", "Pd", "Pd", "Pd", "Pd", "Pd", "Pd", "Pd", "Pd", "Pd", "Pd", "Pd", "Pd"], "positions_angstrom": [[-13.437, -2.364, 5.5], [-5.331, -2.364, 5.5], [-11.976, -4.677, 5.718], [-8.075, 2.428, 5.718], [-6.653, 0.162, 5.658], [-14.758, 0.162, 5.658], [-10.946, -1.78, 5.982], [-7.045, 5.326, 5.982], [-4.109, 0.518, 5.812], [-12.215, 0.518, 5.812], [-5.607, 3.129, 5.872], [-9.507, -3.976, 5.872], [-2.431, 2.537, 6.167], [-10.536, 2.537, 6.167], [-3.832, 4.926, 6.389], [-7.732, -2.179, 6.389], [-1.007, 0.098, 6.205], [-9.112, 0.098, 6.205], [-6.672, 1.582, 7.733], [-10.572, -5.523, 7.733], [-13.396, -0.744, 7.795], [-5.291, -0.744, 7.795], [-12.022, -3.07, 7.862], [-8.121, 4.035, 7.862], [-4.177, 2.273, 8.046], [-12.282, 2.273, 8.046], [-10.873, -0.159, 8.087], [-2.768, -0.159, 8.087], [-9.575, -2.397, 8.165], [-5.674, 4.708, 8.165], [-3.903, 6.522, 8.469], [-7.804, -0.583, 8.469], [-1.067, 1.767, 8.523], [-9.172, 1.767, 8.523], [-14.44, -2.988, 8.577], [-6.335, -2.988, 8.577], [-11.993, -1.517, 9.946], [-3.894, -1.548, 9.99], [-10.611, -3.867, 10.023], [-6.7, 3.21, 10.104], [-5.282, 0.915, 10.086], [-13.414, 0.921, 9.99], [-9.524, -0.886, 10.396], [-5.636, 6.228, 10.466], [-4.188, 3.818, 10.434], [-8.095, -3.272, 10.386], [-2.848, 1.568, 10.367], [-10.958, 1.563, 10.298], [-13.083, -3.669, 10.652], [-9.227, 3.365, 10.7], [-14.467, -1.346, 10.788], [-6.367, -1.392, 10.792], [-11.63, -6.147, 10.84], [-7.731, 0.907, 10.85], [-5.233, 2.386, 12.387], [-9.193, -4.715, 12.104], [-3.868, 0.079, 12.226], [-12.001, 0.16, 12.075], [-10.593, -2.136, 12.334], [-6.811, 4.809, 12.394], [-2.701, 3.094, 12.545], [-10.934, 2.955, 12.601], [-4.041, 5.422, 12.801], [-8.134, -1.767, 12.77], [-1.375, 0.829, 12.62], [-9.603, 0.624, 12.694], [-6.464, 0.122, 12.985], [-14.463, 0.448, 13.031], [-11.688, -4.363, 12.83], [-7.884, 2.5, 12.9], [-13.062, -1.925, 13.093], [-4.981, -2.264, 13.033], [-16.448, -3.337, 14.46], [-14.782, -0.939, 14.826], [-12.481, 1.104, 14.606], [-9.836, 2.229, 14.894], [-19.38, -3.182, 14.936], [-14.946, -5.704, 14.581], [-13.39, -3.324, 14.878], [-11.097, -1.289, 14.566], [-8.342, -0.105, 14.566], [-17.972, -5.564, 14.759], [-17.836, -0.963, 14.192], [-16.201, 1.356, 14.885], [-13.516, 3.69, 14.167], [-11.031, 4.67, 14.779], [-20.802, -0.815, 14.803], [-18.978, -1.417, 16.827], [-16.585, -0.284, 16.858], [-14.186, 1.262, 16.749], [-11.839, 2.744, 16.742], [-9.348, 4.171, 16.838], [-17.586, -3.855, 16.861], [-15.176, -2.616, 16.852], [-12.78, -1.112, 16.75], [-10.404, 0.337, 16.74], [-7.945, 1.761, 16.771], [-16.222, -6.215, 16.862], [-13.742, -4.972, 16.89], [-11.281, -3.466, 16.622], [-8.986, -1.991, 16.653], [-6.59, -0.568, 16.779], [-17.081, -2.034, 18.746], [-14.68, -0.613, 18.746], [-12.279, 0.808, 18.746], [-9.878, 2.229, 18.746], [-19.482, -3.455, 18.746], [-15.68, -4.402, 18.746], [-13.278, -2.981, 18.746], [-10.877, -1.56, 18.746], [-8.476, -0.139, 18.746], [-18.081, -5.823, 18.746], [-18.483, 0.334, 18.746], [-16.082, 1.756, 18.746], [-13.68, 3.176, 18.746], [-11.279, 4.598, 18.746], [-20.884, -1.086, 18.746], [-18.982, -1.56, 20.692], [-16.581, -0.139, 20.692], [-14.18, 1.282, 20.692], [-11.779, 2.703, 20.692], [-9.378, 4.124, 20.692], [-17.581, -3.928, 20.692], [-15.18, -2.508, 20.692], [-12.779, -1.086, 20.692], [-10.377, 0.334, 20.692], [-7.976, 1.756, 20.692], [-16.179, -6.297, 20.692], [-13.778, -4.876, 20.692], [-11.377, -3.455, 20.692], [-8.976, -2.034, 20.692], [-6.575, -0.613, 20.692]]}, "structure_relaxed_by_DFT": {"cell_angstrom": [[-4.205, 7.105, 0.0], [-12.006, -7.105, 0.0], [0.0, 0.0, 26.192]], "elements": ["Si", "Si", "Ta", "Ta", "Si", "Si", "Ta", "Ta", "Si", "Si", "Si", "Si", "Si", "Si", "Ta", "Ta", "Si", "Si", "Si", "Si", "Ta", "Ta", "Si", "Si", "Ta", "Ta", "Si", "Si", "Si", "Si", "Si", "Si", "Ta", "Ta", "Si", "Si", "Si", "Si", "Ta", "Ta", "Si", "Si", "Ta", "Ta", "Si", "Si", "Si", "Si", "Si", "Si", "Ta", "Ta", "Si", "Si", "Si", "Si", "Ta", "Ta", "Si", "Si", "Ta", "Ta", "Si", "Si", "Si", "Si", "Si", "Si", "Ta", "Ta", "Si", "Si", "Pd", "Pd", "Pd", "Pd", "Pd", "Pd", "Pd", "Pd", "Pd", "Pd", "Pd", "Pd", "Pd", "Pd", "Pd", "Pd", "Pd", "Pd", "Pd", "Pd", "Pd", "Pd", "Pd", "Pd", "Pd", "Pd", "Pd", "Pd", "Pd", "Pd", "Pd", "Pd", "Pd", "Pd", "Pd", "Pd", "Pd", "Pd", "Pd", "Pd", "Pd", "Pd", "Pd", "Pd", "Pd", "Pd", "Pd", "Pd", "Pd", "Pd", "Pd", "Pd", "Pd", "Pd", "Pd", "Pd", "Pd", "Pd", "Pd", "Pd"], "positions_angstrom": [[-13.437, -2.364, 5.5], [-5.331, -2.364, 5.5], [-11.976, -4.677, 5.718], [-8.075, 2.428, 5.718], [-6.653, 0.162, 5.658], [-14.758, 0.162, 5.658], [-10.946, -1.78, 5.982], [-7.045, 5.326, 5.982], [-4.109, 0.518, 5.812], [-12.215, 0.518, 5.812], [-5.607, 3.129, 5.872], [-9.507, -3.976, 5.872], [-2.431, 2.537, 6.167], [-10.536, 2.537, 6.167], [-3.832, 4.926, 6.389], [-7.732, -2.179, 6.389], [-1.007, 0.098, 6.205], [-9.112, 0.098, 6.205], [-6.672, 1.582, 7.733], [-10.572, -5.523, 7.733], [-13.396, -0.744, 7.795], [-5.291, -0.744, 7.795], [-12.022, -3.07, 7.862], [-8.121, 4.035, 7.862], [-4.177, 2.273, 8.046], [-12.282, 2.273, 8.046], [-10.873, -0.159, 8.087], [-2.768, -0.159, 8.087], [-9.575, -2.397, 8.165], [-5.674, 4.708, 8.165], [-3.903, 6.522, 8.469], [-7.804, -0.583, 8.469], [-1.067, 1.767, 8.523], [-9.172, 1.767, 8.523], [-14.44, -2.988, 8.577], [-6.335, -2.988, 8.577], [-11.996, -1.518, 9.954], [-3.898, -1.535, 9.99], [-10.598, -3.866, 10.051], [-6.688, 3.216, 10.11], [-5.279, 0.897, 10.085], [-13.399, 0.905, 10.012], [-9.525, -0.888, 10.425], [-5.638, 6.218, 10.498], [-4.18, 3.804, 10.441], [-8.08, -3.3, 10.397], [-2.846, 1.558, 10.395], [-10.956, 1.568, 10.325], [-13.086, -3.671, 10.644], [-9.225, 3.356, 10.698], [-14.474, -1.349, 10.8], [-6.375, -1.395, 10.802], [-11.639, -6.144, 10.836], [-7.73, 0.92, 10.845], [-5.23, 2.376, 12.393], [-9.168, -4.712, 12.175], [-3.896, 0.062, 12.238], [-11.987, 0.139, 12.089], [-10.555, -2.172, 12.367], [-6.833, 4.776, 12.354], [-2.687, 3.101, 12.56], [-10.903, 2.968, 12.62], [-3.991, 5.42, 12.842], [-8.119, -1.764, 12.788], [-1.397, 0.862, 12.644], [-9.613, 0.622, 12.75], [-6.478, 0.162, 12.934], [-14.47, 0.433, 12.992], [-11.672, -4.382, 12.826], [-7.877, 2.503, 12.904], [-13.045, -1.945, 13.088], [-4.99, -2.247, 13.07], [-16.482, -3.346, 14.46], [-14.773, -0.883, 14.843], [-12.5, 1.076, 14.622], [-9.844, 2.202, 14.898], [-19.413, -3.25, 14.966], [-14.955, -5.702, 14.582], [-13.415, -3.323, 14.876], [-11.107, -1.309, 14.558], [-8.318, -0.108, 14.583], [-17.941, -5.613, 14.766], [-17.89, -1.002, 14.107], [-16.286, 1.367, 14.878], [-13.519, 3.672, 14.234], [-11.025, 4.656, 14.805], [-20.759, -0.859, 14.857], [-18.939, -1.448, 16.824], [-16.58, -0.267, 16.864], [-14.213, 1.272, 16.748], [-11.855, 2.734, 16.737], [-9.354, 4.144, 16.838], [-17.579, -3.884, 16.856], [-15.191, -2.601, 16.843], [-12.777, -1.102, 16.743], [-10.403, 0.328, 16.738], [-7.937, 1.741, 16.778], [-16.193, -6.229, 16.875], [-13.74, -4.947, 16.9], [-11.266, -3.454, 16.596], [-8.977, -1.984, 16.659], [-6.571, -0.576, 16.783], [-17.076, -2.036, 18.731], [-14.675, -0.615, 18.731], [-12.274, 0.806, 18.731], [-9.872, 2.227, 18.731], [-19.477, -3.457, 18.731], [-15.674, -4.404, 18.731], [-13.273, -2.983, 18.731], [-10.872, -1.562, 18.731], [-8.471, -0.141, 18.731], [-18.075, -5.825, 18.731], [-18.477, 0.333, 18.731], [-16.076, 1.754, 18.731], [-13.675, 3.175, 18.731], [-11.274, 4.596, 18.731], [-20.879, -1.088, 18.731], [-18.977, -1.562, 20.677], [-16.576, -0.141, 20.677], [-14.175, 1.28, 20.677], [-11.774, 2.701, 20.677], [-9.372, 4.122, 20.677], [-17.576, -3.93, 20.677], [-15.174, -2.509, 20.677], [-12.773, -1.088, 20.677], [-10.372, 0.333, 20.677], [-7.971, 1.754, 20.677], [-16.174, -6.299, 20.677], [-13.773, -4.878, 20.677], [-11.372, -3.457, 20.677], [-8.97, -2.036, 20.677], [-6.569, -0.615, 20.677]]}, "work_of_adhesion_is_capped": "The calculated work to part is larger than the metal's own work of cohesion, so the work of adhesion is the latter. The work to part is the interface's, and a margin of under about 0.1 J/m² doesn't settle which would break first.", "notes_on_the_results": {"warnings": ["The first layer's atoms have moved sideways against one another by 0.7 Å in rms, so that layer has turned or rearranged under the rest of the film, and the results are for that structure. In PET-MAD this placing takes 3.85 J/m² to part, against a median of 3.85 for all 16.", "Relaxed from where they part, the two sides would give 4.55 J/m². The work to part is less, since a side lies lower when it's relaxed as it was first made.", "By PET-MAD's energies of known phases, these two would react, by 0.46 eV an atom. This is their contact before any new phase has grown."]}, "run_times": ["search of a film's placings with PET-MAD (132 atoms): 76 s on 16 vCPUs (Intel Xeon).", "r²SCAN+rVV10 relaxation of a slab, 5 runs (60 to 132 atoms): 109 to 1,071 s each on 16 vCPUs (AMD EPYC, Intel Xeon)."]}